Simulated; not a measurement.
{"formula": "K4V2O7", "space_group": "C2/m", "property": "lattice thermal conductivity", "of": {"temperature_K": 300}, "method": {"name": "harmonic phonons by finite displacements in r²SCAN", "program": "Our DFT code for the forces and phonopy 4.13 for the interpolation, with our own scripts for the force constants and sums", "known_error": "In our tests of r²SCAN, 11 of 136 crystals with a measured structure had an imaginary mode, and in 7 crystals whose lowest mode was at 20i to 73i cm⁻¹, VASP's lay within 9 cm⁻¹ of it."}, "notes": ["Wavevectors q are in the reciprocal axes of the conventional cell.", "The remaining notes are on the crystal's structure and ground state.", "In a chromate or an alkali metal's vanadate, the gap in r²SCAN can be too wide, as four were by 15 to 23% in our tests."], "caution": "Some of these results are doubtful; see the notes after them.", "values": {"conductivity_W_per_m_K": null}, "structure": {"cell": {"a": 10.324, "b": 6.2, "c": 7.211, "beta": 102.11}, "sites": [["K", "2a", 0, 0, 0], ["K", "2c", 0, 0, 0.5], ["K", "4i", 0.3236, 0, 0.3011], ["V", "4i", 0.3624, 0, 0.7975], ["O", "2b", 0, 0.5, 0], ["O", "4i", 0.2139, 0, 0.8587], ["O", "8j", 0.1198, 0.2781, 0.3289]], "relaxed_in": "r²SCAN", "starting_structure": "a calculated one from the Materials Project"}, "ground_state": {"method": "r²SCAN", "program": "our DFT code", "energy_above_hull_meV_per_atom": 0, "magnetic_order": "none"}, "notes_on_the_results": {"notes": ["No conductivity was calculated, since the Boltzmann equation needs every phonon to be real.", "There are imaginary modes at 6 of the 6 wavevectors that were calculated. The lowest calculated mode is 50i cm⁻¹ at q = (1, 0, 1/2). It has 48% of its kinetic energy on O and 47% on K, and moves the atoms mostly along b. So the crystal would distort at 0 K, unless zero-point motion prevents it. Heat can make such a structure stable, which harmonic phonons can't show."]}, "run_times": {"this_property": ["Our DFT code, r²SCAN single point, 31 runs (13 atoms, 4×4×4 k-mesh): 13 to 20 s each on 4 vCPUs (AMD EPYC), summing to 8.6 min.", "Our DFT code, r²SCAN single point, 83 runs (26 atoms, 32 k-points): 9 to 18 s each on 16 vCPUs (AMD EPYC), summing to 17 min.", "Our DFT code, r²SCAN DFPT permittivity and Born charges with their ground state (13 atoms, 48 k-points, further k-points of its own for the field's response): 10 s on 16 vCPUs (AMD EPYC).", "phonopy, phonon spectrum and thermal properties from given force constants (13 atoms): 8 s on 4 vCPUs (Intel Xeon).", "phonopy, phonon density of states from given force constants (13 atoms): 3 s on 4 vCPUs (Intel Xeon).", "Together these used 5.2 vCPU-hours."]}}